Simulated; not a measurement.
{"formula": "ScPdSb", "space_group": "P6_3mc", "property": "Bader charges", "method": {"name": "r²SCAN, with Bader's analysis of the density", "program": "our DFT code", "known_error": "In our tests on over 100 crystals, our DFT code's and VASP's mean charges of an element differed by 0.01 e in the median, and by about 0.3 e at most, in perchlorates, where our DFT code's match a calculation with all the electrons."}, "notes": ["A Bader charge is not an oxidation state: in a salt it's usually smaller, and in an alloy it also counts how the atoms share the space.", "Our own script averages the atoms' charges, and gives any maximum of the density on a bond between two like atoms of a non-metal or metalloid to those atoms.", "Electrons between the atoms, as in an electride, count as an atom's unless the density has a maximum there.", "The values leave out spin–orbit coupling."], "values": {"mean_charges_e": {"Sc": 1.6, "Pd": -0.98, "Sb": -0.62}, "mean_basin_volumes_Å3": {"Sc": 11.8, "Pd": 22.1, "Sb": 27.3}}, "structure": {"cell": {"a": 4.446, "c": 7.155}, "sites": [["Sc", "2a", 0, 0, 0], ["Pd", "2b", "1/3", "2/3", 0.1515], ["Sb", "2b", "1/3", "2/3", 0.7708]], "relaxed_in": "r²SCAN", "starting_structure": "a calculated one from the Alexandria database"}, "ground_state": {"method": "r²SCAN", "program": "our DFT code", "energy_above_hull_meV_per_atom": 94, "magnetic_order": "none"}, "notes_on_the_results": {"notes": ["The remaining notes are on the crystal's structure and ground state.", "The crystal lies 94 meV per atom above another structure of this formula, one from the Materials Project in space group F-43m."]}, "run_times": {"this_property": ["Our DFT code, r²SCAN single point with Bader charges (6 atoms, 847 k-points): 23 s on 4 vCPUs (Intel Xeon)."]}}